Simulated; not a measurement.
{"formula": "ScHf2Al3", "space_group": "Imma", "property": "relaxed structure and formation energy", "method": {"name": "r²SCAN", "program": "dft", "known_error": "On alloys and other crystals with few anions or none in our tests, it missed measured formation enthalpies by 0.05 eV per atom and volumes by 1.5% on average. Its competing phases and elements may have used any of our builds. Put on one zero, their energies agreed within 0.13 meV per atom in nine of ten, but about one magnetic run in fifty ended in another state."}, "notes": ["A learned potential took the relaxation's first steps, and DFT finished it. No distortion of lower symmetry was looked for, except any that an order of spins or orbitals brings, so the crystal may be unstable against one.", "The values with spin–orbit coupling rest on a further run, with no atom moved and the spins started along c. All the others leave it out.", "The hull is built from a list of measured and predicted phases of these elements, in the same method. Most of those were relaxed by a learned potential and then loosely by DFT, which in a few left the potential's cell as it was.", "In our tests the cohesive energies of 22 transition metals missed by 0.4 eV per atom on average, and a compound carries its elements' errors in proportion.", "The states at the Fermi level are averaged over about 0.1 eV.", "A label such as Hf1 counts that element's sites, in the structure's order.", "The formation energy is relative to hcp Sc (ferromagnetic in r²SCAN, unlike the real metal; the moments lower that metal by about 40 meV per Sc atom), hcp Hf and fcc Al.", "Our list of phases has no other structure of this formula, so none was compared."], "caution": "Some of these results are doubtful; see the notes after them.", "values": {"formation_energy_eV_per_atom": -0.404, "energy_above_hull_meV_per_atom": 71, "cohesive_energy_eV_per_atom": 4.99, "band_gap_eV": 0.0, "states_at_fermi_level_per_eV_per_atom": 0.69, "unenhanced_sommerfeld_coefficient_mJ_per_K2_per_mol_of_atoms": 1.62, "density_g_per_cm3": 7.11, "volume_Å3_per_atom": 18.79, "magnetic_order": "ferromagnetic", "kind_of_order_is_decided_in_this_method": true, "net_moment_μB_per_formula_unit": 0.58, "formation_energy_with_spin_orbit_eV_per_atom": -0.404, "band_gap_with_spin_orbit_eV": 0.0, "states_at_fermi_level_with_spin_orbit_per_eV_per_atom": 0.69, "dimensions_of_bonding": 3, "is_polar": false, "nearest_neighbours_Å": {"Hf–Al": 2.93, "Sc–Al": 2.98}, "neighbours": {"Sc": "8 Al (2 at 2.98, 4 at 2.99 and 2 at 3.00 Å), 2 Sc at 3.00 Å and 2 Hf at 3.02 Å [cuboctahedron]", "Hf1": "8 Al (2 at 2.93, 4 at 2.97 and 2 at 2.98 Å), 2 Hf at 3.00 Å and 2 Sc at 3.02 Å [cuboctahedron]", "Hf2": "8 Al (4 at 2.96, 2 at 2.97 and 2 at 2.98 Å) and 4 Hf at 3.00 Å [cuboctahedron]", "Al1": "6 Hf (4 at 2.97 and 2 at 2.98 Å), 2 Sc at 2.98 Å and 4 Al at 2.99 Å [cuboctahedron]", "Al2": "5 Hf at 2.93 to 2.98 Å, 4 Al (2 at 2.99 and 2 at 3.04 Å) and 3 Sc (2 at 2.99 and 1 at 3.00 Å) [cuboctahedron]"}, "lowest_mixture_of_other_formulas": [{"formula": "Hf6Al7", "space_group": "R-3m", "share_of_atoms": 0.433, "formation_energy_eV_per_atom": -0.489, "structure_is_from": "Alexandria"}, {"formula": "ScAl", "space_group": "Pbam", "share_of_atoms": 0.333, "formation_energy_eV_per_atom": -0.479, "structure_is_from": "OQMD"}, {"formula": "Hf4Al3", "space_group": "P6/mmm", "share_of_atoms": 0.233, "formation_energy_eV_per_atom": -0.446, "structure_is_from": "the Materials Project"}], "energy_above_that_mixture_meV_per_atom": 71}, "structure": {"cell": {"a": 4.253, "b": 8.323, "c": 12.745}, "sites": [["Sc", "4e", 0, 0.25, 0.1672], ["Hf", "4e", 0, 0.25, 0.5006], ["Hf", "4e", 0, 0.25, 0.8329], ["Al", "4a", 0, 0, 0], ["Al", "8h", 0, 0.003, 0.6649]], "relaxed_in": "r²SCAN", "before_relaxation": {"source": "a calculated one from the Alexandria database", "space_group": "Imma", "cell": {"a": 4.283, "b": 8.291, "c": 12.824}, "sites": [["Sc", "4e", 0, 0.25, 0.1666], ["Hf", "4e", 0, 0.25, 0.5013], ["Hf", "4e", 0, 0.25, 0.8325], ["Al", "4a", 0, 0, 0], ["Al", "8h", 0, 0.0019, 0.6651]]}}, "notes_on_the_results": {"notes": ["DFT often gives a metal weak moments that the real one lacks, so this one's may not be real."]}, "run_times": {"relaxation_and_ground_state": ["The learned potential PET-MAD, first guess at the structure, which DFT may not use (12 atoms): 12 s on 4 vCPUs (AMD EPYC).", "r²SCAN single point, 6 runs (12 atoms): from 10 s (135 k-points, light settings) to 30 s (135 k-points, spin-polarised, light settings) on 4 vCPUs (AMD EPYC), summing to 2.2 min.", "r²SCAN single point, 11 runs: from 9 s (12 atoms, 256 k-points, spin-polarised, light settings) to 87 s (24 atoms, 128 k-points, spin-polarised, light settings) on 16 vCPUs, summing to 6.0 min.", "r²SCAN relaxation, 2 runs (12 atoms): 14 s (400 k-points, 4 steps) and 36 s (189 k-points, spin-polarised, 7 steps) on 16 vCPUs (AMD EPYC).", "r²SCAN single point with band energies (12 atoms, 400 k-points, bands at 193 k-points, spin-polarised): 42 s on 16 vCPUs (Intel Xeon).", "r²SCAN single point with density of states (12 atoms, 128 k-points, 1,024-point k-mesh for the density of states, spin-polarised): 23 s on 16 vCPUs (AMD EPYC).", "r²SCAN+SOC single point with density of states (12 atoms, 128 k-points, 1,024-point k-mesh for the density of states): 61 s on 16 vCPUs (AMD EPYC).", "Together these used 2.6 vCPU-hours."]}}